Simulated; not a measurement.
{"formula": "Ca2GeO4", "space_group": "Pnma", "property": "point defect", "of": {"defect": "interstitial H"}, "method": {"name": "HSE06 supercell at one k-point, with the atoms relaxed from where r²SCAN left them after a search in PBEsol, and corrected for its size, with r²SCAN's changes of energy in a larger supercell of 280 atoms", "program": "VASP 6.6.1, with our DFT code for the band gap and the permittivities, and pydefect 0.10.1 for the correction", "known_error": "This sort of defect wasn't checked systematically, but donors' levels deeper than 0.1 eV were 0.3 eV from measured ones on average, and anion vacancies' 0.5 eV; those tests had no larger supercell and no relaxation in the hybrid."}, "notes": ["Charges from +1 to −1 were calculated, in a supercell of 112 atoms whose images lie 12.5 Å apart. There, at one mean-value k-point, away from Γ, VASP relaxed 28 defect structures with PBEsol, and then, with r²SCAN, the best at each charge that the defect held. A relaxation stops, often at its first step in the second functional, once it is predicted to gain under 4 meV more in the first or 8 meV in the second, and that gain is counted. One that runs out of steps may have up to 50 meV left. The size correction (after Kumagai and Oba) uses a static permittivity of 7.6 to 8.1 by axis.", "Only its likeliest places were calculated, so a lower one may have been missed. Only the nearest neighbours are listed, so longer bonds may be left out.", "The remaining notes are on the crystal's structure and ground state.", "The gap in r²SCAN is typically 20 to 30% too narrow, by our tests."], "caution": "Some of these results are doubtful; see the notes after them.", "structure": {"cell": {"a": 11.388, "b": 6.778, "c": 5.238}, "sites": [["Ca", "4a", 0, 0, 0], ["Ca", "4c", 0.2204, 0.25, 0.4922], ["Ge", "4c", 0.4039, 0.25, 0.9303], ["O", "4c", 0.0461, 0.25, 0.7124], ["O", "4c", 0.4072, 0.25, 0.2634], ["O", "8d", 0.1637, 0.5438, 0.2837]], "relaxed_in": "r²SCAN", "starting_structure": "a measured one from the Crystallography Open Database"}, "values": {"host_band_gap_eV": 5.48, "stable_charges": [1, -1], "transition_levels": [{"charges": "+1/-1", "above_valence_band_eV": 4.14, "below_conduction_band_eV": 1.34}]}, "ground_state": {"method": "r²SCAN", "program": "our DFT code", "energy_above_hull_meV_per_atom": 0, "magnetic_order": "none"}, "notes_on_the_results": {"notes": ["VASP then relaxed the perfect cell and four of the defect's structures in HSE06, on the same lattice. The perfect cell's atoms moved by up to 0.01 Å, which gained 0.04 eV, and the defect's structures were given the same moves beforehand. The valence-band top is the perfect cell's highest level, moved by r²SCAN's step from its k-point to the true top. The gap of 5.48 eV is HSE06's by our DFT code on r²SCAN's structure, plus the 0.02 eV by which relaxing widened it at the cell's k-point.", "With r²SCAN, VASP also relaxed the states that are stable or nearly so in a larger supercell, of 280 atoms whose images lie 16.9 Å apart, and corrected them likewise. That changed their energies by −0.01 eV at +1, +0.01 eV at 0 and +0.02 eV at −1. HSE06 wasn't run in that cell, and its energies at those charges are given the same changes.", "As the Fermi level rises through the gap, the defect's charge goes from +1 to −1. (+1/−1) lies 4.14 eV above the valence-band top and 1.34 eV below the conduction-band bottom. It takes more than one electron at once (negative U), and there the charge 0 lies 0.48 eV higher.", "Counting from the valence-band top, the study from r²SCAN's energies, in HSE06's gap of 5.46 eV on r²SCAN's structure, has (+1/0) at 3.81 eV; (0/−1) unsettled at 4.17 eV. That study's energy at a charge of 0 isn't plain r²SCAN's, whose self-interaction tends to spread a carrier. The trapped electron's energy is taken from its orbital, as calculated in the same structure without that carrier. Not all of that study's levels are settled.", "At a charge of +1, it has 1 O at 0.98 Å. At a charge of −1, it has 1 Ge at 1.69 Å and 1 Ca at 2.27 Å.", "The defect's own relaxation in HSE06 gained 0.02 eV at +1, 0.02 eV at 0 and 0.01 eV at −1. With self-interaction taken out, the study in r²SCAN traps an electron 1.66 eV from the conduction-band bottom, at a charge of 0. Methods can differ by half an eV or more on such a carrier, even on one structure.", "From H₂ gas at 1000 K and 1 bar, whatever else that would form, H⁺ costs −2.18 eV with the Fermi level at the valence-band top.", "The following capture's numbers are only for information, and aren't settled, since one of its two states isn't counted as stable. At a charge of −1 the defect can capture a hole from the valence-band top, which frees 3.66 eV. The atoms then rearrange, by 6.5 amu^½ Å in mass-weighted distance, and give 2.48 eV to phonons, so the emission peaks at 1.19 eV. Of that relaxation, 0.34 eV is the correction for the cell's size, mostly for the ions' polarisation beyond it. The motion and its forces are only those within the cell. An atom moves by 1.5 Å or more, so that distance is too long if a like site lies nearer. By the forces that set off that motion, the phonons' mean energy is 42 meV, and so the Huang–Rhys factor is 59. That makes the band 0.76 eV wide at half its height in the cold, and 0.93 eV at 300 K. The two states' parabolas cross 0.14 eV up, which is the classical barrier to capture without light. Any error in HSE06's gap passes into these energies. This capture is at the level (0/−1), 3.66 eV above the valence-band top and 1.82 eV below the conduction-band bottom. That isn't among the levels above, since the state at a charge of 0 misses being stable by 0.48 eV where it comes nearest. In that state, with one unpaired electron and 61% of the atoms' spin on one Ge and one O, it has 1 O at 0.98 Å, and one O atom has moved 0.9 Å towards it.", "HSE06 often makes so wide a gap too narrow, by a few tenths of an eV or, in the widest, by over 2 eV, so levels may lie further from one edge or both than is given, and one just inside the true gap may be missed.", "The remaining notes are on the crystal's structure and ground state.", "Learned potentials relaxed some other structures of this formula and put them higher, and DFT didn't calculate them, so one may still be lower."]}, "run_times": {"this_property": ["Our DFT code, r²SCAN single point (28 atoms, 24 k-points): 15 s on 4 vCPUs (AMD EPYC).", "Our DFT code, HSE06 single point with band energies (28 atoms, 18 k-points, bands at 6 k-points): 3.6 min on 16 vCPUs (AMD EPYC).", "Our DFT code, r²SCAN single point with band energies (28 atoms, 64 k-points, bands at 4 k-points): 23 s on 16 vCPUs (AMD EPYC).", "Our DFT code, r²SCAN DFPT Γ-point phonons, permittivity and Born charges with their ground state (28 atoms, 24 k-points, further k-points of its own for the field's response): 71 s on 16 vCPUs (AMD EPYC).", "pydefect, finite-size charge corrections, 37 runs: 2 to 3 s each on 4 vCPUs, summing to 92 s.", "Its runs, timed or not, include those on the perfect crystal, and the semilocal search for the defect's structures."]}}